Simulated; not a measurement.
{"fragment": "Mo(CH2CHCH2)(CO)2", "formula": "MoC5H5O2", "face": "Mo(110)", "about": "Part of a network of reactions for the thermal atomic layer deposition of Mo on itself. The slab was cut from the crystal at rev-vdW-DF2's lattice (a = 3.149 Å), and is 6.7 Å thick, with its lowest 50% of atoms held. In rev-vdW-DF2's tests of this slab with Cl, CO and an adatom, a finer k-mesh than the energies' moved an energy of adsorption by up to 0.03 eV (1.5%), a wider cell (where the site was the same) by 0.02 eV (0.8%), and more held layers by 0.02 eV (0.9%), where the percentages are of those energies' mean size. ", "method": "Plane-wave PAW DFT. rev-vdW-DF2 made the structures and vibrations, from starts that learned potentials proposed, and r²SCAN+rVV10, optB88-vdW and RPBE are single points on those structures. optB88-vdW is close kin to rev-vdW-DF2, so their agreement shows little, and RPBE has no dispersion, so it binds large fragments too weakly. A star marks what is adsorbed. Each fragment is alone in its cell on a clean face, where a film that grows is crowded and rough. Energies are electronic, with no zero-point energy unless they say so. The slab is Mo64, with its lowest 32 atoms held, in a cell of 1.12 nm² by 25 Å, with a dipole correction. Its k-mesh is 2×2 shifted for structures and 3×3 for energies, which are extrapolated from a Gaussian smearing of 0.2 eV. Each energy had a search for lower electronic states. rev-vdW-DF2's also tested for a magnet, and the other methods have spin only where it found one. Free molecules and solids were relaxed in rev-vdW-DF2 too, in cells and meshes of their own, and each method has one cutoff for them and the slab. Atoms count as bonded within 1.22 times the sum of their covalent radii plus 0.1 Å, and hollows of different stacking aren't told apart. Wavenumbers are with the slab held still, so by the reduced mass the stretch of a bond to one of its atoms is too low, by up to about half where that atom is much the lighter.", "search": "The learned potential PET-MAD relaxed 112 starts, which were made by docking it at random sites. It then tried 96 changes to the lowest. Another learned potential relaxed 144 more starts. DFT relaxed 5 of the proposed structures.", "known_errors": ["Against 9 binding energies of H, O and small molecules on Ru, Rh and Ir, derived from measurements, the mean absolute error was 0.33 eV (29% of the mean size) in rev-vdW-DF2, 0.49 (43%) in r²SCAN+rVV10, 0.33 (29%) in optB88-vdW and 0.29 (25%) in RPBE. In rev-vdW-DF2, all of them were too strong. RPBE's error is mostly that of NH₃ and two alkanes, which it binds too weakly or not at all. In rev-vdW-DF2, 7 differences between them of over 0.2 eV (0.61 on average) were 25% off, and 100% had the right sign. So rev-vdW-DF2 missed our pass mark (0.2 eV and 25%, with differences under 50% off and 85% right in sign). Trends between faces are barely tested. No measured case had a halogen, a precursor or a large ligand, or was on Mo or a compound.", "In all 26 whole reactions that were checked against tabulated enthalpies (of metal halides, carbonyls and RuO₄), all four methods put the way from the gaseous precursor to the film too far uphill, by a mean 1.6 to 1.9 eV a molecule (47% to 57% of the mean size). Their spread doesn't show this error, and how it's shared among the steps is unknown.", "A random 75 early fragments were searched again, about three times as hard and from another seed. In rev-vdW-DF2 that found a state over 0.1 eV lower (3% of a mean formation energy) in 6 of them, by at most 0.8 eV. The larger ones among them had had about 50 to 65 starts on PET-MAD, where later ones have 112."], "first_starts_that_became_something_else_on_PET-MAD": {"Mo(CH2CHCH2)(CO)* + CO*": 3, "Mo(CO)* + CH2CHCH2* + CO*": 1, "MoH(CH2CCH2)(CO)2*": 1, "Mo(CO)2* + CH2CHCH2*": 1, "others": 1}, "formation_energy_eV": {"reaction": "Mo(solid) + 5 CH4(g) + 2 H2O(g) → Mo(CH2CHCH2)(CO)2* + 9.5 H2(g)", "rev-vdW-DF2": 3.26, "r²SCAN+rVV10": 3.67, "optB88-vdW": 3.25, "RPBE": 5.64, "range": "2.39 eV, 60% of their mean size (0.42 eV without RPBE)", "signs": "agree"}, "in_rev-vdW-DF2": {"bonded": "Mo to 4 Mo; C to 3 Mo (×3); H to 1 Mo (×2); C to 1 Mo; O to 1 Mo; O to 2 Mo", "bonds_to_the_slab_Å": {"Mo1–Mo(s)": [2.55, 2.58, 2.97, 3.01], "C2–Mo(s)": [2.33, 2.33, 2.41], "H3–Mo(s)": [2.06], "H4–Mo(s)": [2.08], "C5–Mo(s)": [2.45], "C10–Mo(s)": [2.12, 2.31, 2.32], "O11–Mo(s)": [2.08], "C12–Mo(s)": [2.13, 2.31, 2.39], "O13–Mo(s)": [2.12, 2.37]}, "own_bonds_Å": {"C2–H3": 1.15, "C2–H4": 1.15, "Mo1–C5": 2.42, "C2–C5": 1.48, "Mo1–C7": 2.18, "C5–C7": 1.45, "Mo1–C10": 2.12, "C10–O11": 1.32, "Mo1–C12": 2.09, "C12–O13": 1.36}, "bader_charge_e": -2.5, "bader_charges_e": {"Mo1": 0.89, "C2": -0.45, "C5": -0.21, "C7": -0.27, "C10": -0.13, "O11": -1.06, "C12": -0.27, "O13": -1.08}, "work_function_eV": {"clean": 4.84, "with_it": 4.41}, "d_band_centre_of_the_bonded_atoms_when_clean_eV": -0.21, "largest_move_of_a_slab_atom_Å": 0.22, "wavenumbers_cm-1": "106 127 148 159 193 208 230 279 299 306 330 336 367 385 397 427 443 448 477 504 589 681 794 840 885 1036 1050 1125 1137 1139 1192 1261 1337 1388 2396 2468 2953 3017 3063", "poses_and_their_eV_above_it_on_the_structures_mesh": [["Mo to 4 Mo; C to 3 Mo (×3); H to 1 Mo (×2); C to 1 Mo; O to 1 Mo; O to 2 Mo", 0.0], ["Mo to 4 Mo; C to 3 Mo (×3); H to 1 Mo (×2); C to 1 Mo; O to 2 Mo (×2)", 0.0], ["Mo to 4 Mo; C to 2 Mo; C to 1 Mo; C to 3 Mo (×3); O to 1 Mo (×2)", 0.06], ["Mo to 4 Mo; C to 3 Mo (×3); C to 1 Mo; C to 2 Mo; O to 2 Mo (×2)", 0.11], ["Mo to 4 Mo; C to 2 Mo; C to 1 Mo; C to 3 Mo (×3); O to 2 Mo; O to 1 Mo", 0.12]], "structure_Å": "Mo1 0.00 0.00 2.03; C2 -2.69 -2.23 1.75; H3 -2.88 -3.34 1.99; H4 -3.65 -1.69 2.05; C5 -1.57 -1.75 2.60; H6 -0.92 -2.55 2.96; C7 -1.62 -0.53 3.38; H8 -1.16 -0.59 4.38; H9 -2.53 0.07 3.34; C10 -0.66 1.97 1.58; O11 -0.47 3.14 2.15; C12 2.02 -0.01 1.49; O13 3.34 0.04 1.79; Mo(s) -1.15 -1.41 0.20; Mo(s) -1.98 1.21 0.11; Mo(s) 1.59 -1.46 -0.02; Mo(s) 0.82 1.25 -0.03; Mo(s) -2.86 -3.90 0.02; Mo(s) -3.93 -1.27 0.03; Mo(s) -0.19 3.76 0.19; Mo(s) 3.45 1.26 0.05; Mo(s) 4.36 -1.32 0.14"}, "run_times": ["a search for a fragment's poses with the learned potential PET-MAD (77 atoms): 668 s on 16 vCPUs (AMD EPYC).", "relaxations with a learned potential, and not DFT (77 atoms): 40 s on one shared H100.", "rev-vdW-DF2 relaxation of a slab, 6 runs (64 to 77 atoms): 29 to 351 s each on 16 vCPUs (AMD EPYC).", "rev-vdW-DF2 single point on a slab, with a search for lower electronic states, 4 runs (64 to 77 atoms): 20 to 450 s each on 16 vCPUs (AMD EPYC).", "r²SCAN+rVV10 single point on a slab, with a search for lower electronic states, 2 runs (64 to 77 atoms): 166 to 258 s each on 16 vCPUs (AMD EPYC).", "optB88-vdW single point on a slab, with a search for lower electronic states, 2 runs (64 to 77 atoms): 41 to 88 s each on 16 vCPUs (AMD EPYC).", "RPBE single point on a slab, with a search for lower electronic states, 2 runs (64 to 77 atoms): 45 to 76 s each on 16 vCPUs (AMD EPYC).", "rev-vdW-DF2 force constants of an adsorbate by finite differences in the DFT code, 3 runs (77 atoms): 560 to 653 s each on 16 vCPUs (AMD EPYC)."]}